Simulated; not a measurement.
{"formula": "La3TaO7", "space_group": "Cmcm", "property": "band gap under pressure", "method": {"name": "r²SCAN, from cells of slightly less and more volume with the shape and atoms relaxed, at 0 K", "program": "dft", "known_error": "In our tests of r²SCAN on nine mostly stiff crystals without moments, the gap's dE/d ln V was on average 1.0 eV from the measured one and its dE/dP 7 meV per GPa, though a soft crystal's error per GPa can be many times that."}, "notes": ["The slopes leave out spin–orbit coupling, which can change them.", "The remaining notes are on the crystal's structure and ground state.", "In a wide-gap oxide of Ti, V, Nb, Ta, Mo or W, the gap in r²SCAN is typically 0 to 15% below the measured edge of absorption, by our tests."], "caution": "The crystal's structure or ground state is in some doubt; see the notes after the results.", "values": {"gap_slope_with_pressure_meV_per_GPa": -16.7, "gap_slope_with_log_volume_eV": 2.1, "least_direct_gap_slope_with_log_volume_eV": 2.16, "hydrostatic_bulk_modulus_GPa": 125}, "structure": {"cell": {"a": 11.198, "b": 7.58, "c": 7.778}, "sites": [["La", "4a", 0, 0, 0], ["La", "8g", 0.2269, 0.2982, 0.25], ["Ta", "4b", 0, 0.5, 0], ["O", "4c", 0, 0.4375, 0.25], ["O", "8g", 0.1301, 0.0246, 0.25], ["O", "16h", 0.1242, 0.315, 0.533]], "relaxed_in": "r²SCAN", "starting_structure": "a calculated one from the Materials Project"}, "ground_state": {"method": "r²SCAN", "program": "dft", "energy_above_hull_meV_per_atom": 0, "band_gap_eV": 3.98, "band_gap_with_spin_orbit_eV": 3.95, "magnetic_order": "none"}, "notes_on_the_results": {"notes": ["With 2% less and more volume (steps of 0.02 in ln V), and the shape and atoms relaxed, the pressure changes by +2.59 and −2.43 GPa, which is a bulk modulus of 125 GPa. Each 1% of volume changes a by 0.15%, b by 0.55% and c by 0.30%.", "The r²SCAN gap changes by −44 meV when squeezed and by +39 meV when stretched, so dE/d ln V is 2.10 eV and dE/dP is −16.7 meV per GPa.", "The least direct gap changes by −46 meV when squeezed and by +40 meV when stretched, so its dE/d ln V is 2.16 eV and its dE/dP is −17.2 meV per GPa.", "The remaining notes are on the crystal's structure and ground state.", "Learned potentials relaxed some other structures of this formula and put them higher, and DFT didn't calculate them, so one may still be lower."]}, "run_times": {"this_property": ["r²SCAN relaxation in a fixed cell, 6 runs (22 atoms, 128 k-points): from 20 s (1 step) to 72 s (5 steps) on 16 vCPUs, summing to 5.0 min.", "r²SCAN single point with band energies, 3 runs (22 atoms, 36 k-points, bands at 37 k-points): 6 to 15 s each on 16 vCPUs (AMD EPYC), summing to 28 s.", "Together these used 87 vCPU-minutes."]}}